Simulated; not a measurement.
{"formula": "NaMg4As3", "space_group": "R-3m", "property": "refractive index and optical absorption", "method": {"name": "r²SCAN by independent particles, moved to HSE06's gap, without excitons, local fields, phonons or spin–orbit coupling", "program": "dft", "known_error": "In our tests on 54 crystals with direct gaps over 1.2 eV, it missed the refractive index measured below the gap by 3% on average, while Abbe numbers were about a quarter too high, and absorption near the edge was often only half the measured."}, "notes": ["The onsets share the error of HSE06's gap. In our tests on 150 semiconductors to which it gave 1 to 4 eV, HSE06 missed the measured gap by 0.3 eV on average, and was up to about 1 eV too narrow in ionic ones.", "The remaining notes are on the crystal's structure and ground state.", "The gap in r²SCAN is typically 20 to 30% too narrow, by our tests."], "caution": "Some of these results are doubtful; see the notes after them.", "values": {"refractive_index_at_long_wavelengths": 2.75, "electronic_permittivity": 7.55, "refractive_index_at_589_nm": 3.09, "refractive_index_at_589_nm_by_polarisation": {"across c": 3.03, "along c": 3.22}, "birefringence_at_long_wavelengths": 0.095, "birefringence_at_589_nm": 0.196, "abbe_number": null, "onset_of_direct_absorption_at_1_per_μm_eV": 1.81, "onset_above_band_gap_eV": 0.17, "onset_of_direct_absorption_at_10_per_μm_eV": 2.92, "direct_absorption_at_589_nm_per_μm": 1.7, "efficiency_of_an_ideal_solar_cell_0.5_μm_thick_by_direct_absorption_percent": 23.0}, "structure": {"cell": {"a": 4.381, "c": 33.428}, "sites": [["Na", "3a", 0, 0, 0], ["Mg", "6c", 0, 0, 0.1999], ["Mg", "6c", 0, 0, 0.4052], ["As", "3b", 0, 0, 0.5], ["As", "6c", 0, 0, 0.2764]], "relaxed_in": "r²SCAN", "starting_structure": "a calculated one, made by putting other elements into a structure from the Materials Project or the Crystallography Open Database and relaxing it with the learned potential PET-OMat"}, "ground_state": {"method": "r²SCAN", "program": "dft", "energy_above_hull_meV_per_atom": 24, "magnetic_order": "none"}, "notes_on_the_results": {"notes": ["Every transition is moved up by 0.16 eV, which makes the least direct gap 1.63 eV, as in HSE06. That is also its band gap.", "The transition across r²SCAN's least direct gap, at Γ, is allowed: its Kane energy 2|p|²/m is 2.60 eV, as a mean over polarisations (3.9 across c and 0.00 along c). That is summed over the 2 transitions within about 0.03 eV of the lowest.", "The polarisations' onsets lie close together: their spread, from where one reaches 1 per μm to where all do, is 0.06 eV.", "Up to 9 eV, the mean ε₂, smoothed by 0.1 eV, has a peak of 21 at 4.1 eV.", "Light of 589 nm lies above the direct gap, so the index there is the real part of a complex one, which we haven't tested and which can change fast with the wavelength. The mean index rises by 0.3471 from 656 to 486 nm, for an Abbe number of 6.0, which doesn't count, since the crystal absorbs at or near those wavelengths.", "Sunlight (AM1.5G) offers 24.6 mA/cm² above the band gap of 1.63 eV, of which a film 500 nm thick on a mirror, with no reflection at its front, absorbs 18.8. With only the radiative loss of a perfect absorber with that gap, a film's efficiency would be 23.0%.", "Spin–orbit coupling, which is left out, narrows the band gap by 0.08 eV, and may move the onsets by as much."]}, "run_times": {"this_property": ["HSE06 single point with band energies (8 atoms, 100 k-points, bands at 2 k-points): 18 s on 16 vCPUs (AMD EPYC).", "r²SCAN single point with independent-particle optics (8 atoms, 100 k-points, 82 bands, k·p interpolation between the k-points): 35 s on 4 vCPUs (Intel Xeon).", "r²SCAN single point with independent-particle optics (8 atoms, 100 k-points, 1 k-point for the optics, 13 empty bands): 7 s on 4 vCPUs (Intel Xeon).", "Together these used 7.6 vCPU-minutes."]}}